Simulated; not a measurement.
{"fragment": "Al(EtCp)I", "formula": "AlC7H9I", "abbreviations": {"EtCp": "ethylcyclopentadienyl, C7H9"}, "face": "NiAl(100)", "about": "Part of a network of reactions for the thermal atomic layer deposition of NiAl on itself. The slab was cut from the crystal at rev-vdW-DF2's lattice (a = 2.881 Å), and is 8.6 Å thick, with its lowest 57% of atoms held and Al outermost. In rev-vdW-DF2 its surface energy is 26% above that of the lowest face that was tried, (110), at chemical potentials midway between those of the film's equilibria with its two neighbouring solids. In rev-vdW-DF2's tests of this slab with Cl, CO and an adatom, a finer k-mesh than the energies' moved an energy of adsorption by up to 0.02 eV (1.4%), a wider cell (where the site was the same) by 0.007 eV (0.4%), and more held layers by 0.03 eV (1.9%), where the percentages are of those energies' mean size.", "method": "Plane-wave PAW DFT. rev-vdW-DF2 made the structures and vibrations, from starts that learned potentials proposed, and r²SCAN+rVV10, optB88-vdW and RPBE are single points on those structures. optB88-vdW is close kin to rev-vdW-DF2, so their agreement shows little, and RPBE has no dispersion, so it binds large fragments too weakly. A star marks what is adsorbed. Each fragment is alone in its cell on a clean face, where a film that grows is crowded and rough. Energies are electronic, with no zero-point energy unless they say so. The slab is Al48Ni36, with its lowest 48 atoms held, in a cell of 1.00 nm² by 27.5 Å, with a dipole correction. Its k-mesh is 2×2 shifted for structures and 3×3 shifted for energies, which are extrapolated from a Gaussian smearing of 0.2 eV. Each energy had a search for lower electronic states. rev-vdW-DF2's also tested for a magnet, and the other methods have spin only where it found one. Free molecules and solids were relaxed in rev-vdW-DF2 too, in cells and meshes of their own, and each method has one cutoff for them and the slab. Atoms count as bonded within 1.22 times the sum of their covalent radii plus 0.1 Å, and hollows of different stacking aren't told apart. Wavenumbers are with the slab held still, so by the reduced mass the stretch of a bond to one of its atoms is too low, by up to about half where that atom is much the lighter.", "search": "The learned potential PET-MAD relaxed 112 starts, which were made by docking it at random sites. It then tried 96 changes to the lowest. Another learned potential relaxed 144 more starts. DFT relaxed 6 of the proposed structures.", "known_errors": ["Against 9 binding energies of H, O and small molecules on Ru, Rh and Ir, derived from measurements, the mean absolute error was 0.33 eV (29% of the mean size) in rev-vdW-DF2, 0.49 (43%) in r²SCAN+rVV10, 0.33 (29%) in optB88-vdW and 0.29 (25%) in RPBE. In rev-vdW-DF2, all of them were too strong. RPBE's error is mostly that of NH₃ and two alkanes, which it binds too weakly or not at all. In rev-vdW-DF2, 7 differences between them of over 0.2 eV (0.61 on average) were 25% off, and 100% had the right sign. So rev-vdW-DF2 missed our pass mark (0.2 eV and 25%, with differences under 50% off and 85% right in sign). Trends between faces are barely tested. No measured case had a halogen, a precursor or a large ligand, or was on Mo or a compound.", "In all 26 whole reactions that were checked against tabulated enthalpies (of metal halides, carbonyls and RuO₄), all four methods put the way from the gaseous precursor to the film too far uphill, by a mean 1.6 to 1.9 eV a molecule (47% to 57% of the mean size). Their spread doesn't show this error, and how it's shared among the steps is unknown.", "A random 75 early fragments were searched again, about three times as hard and from another seed. In rev-vdW-DF2 that found a state over 0.1 eV lower (3% of a mean formation energy) in 6 of them, by at most 0.8 eV. The larger ones among them had had about 50 to 65 starts on PET-MAD, where later ones have 112."], "first_starts_that_became_something_else_on_PET-MAD": {"Al(EtCp)* + I*": 71}, "formation_energy_eV": {"reaction": "Al(solid) + 7 CH4(g) + HI(g) → Al(EtCp)I* + 10 H2(g)", "rev-vdW-DF2": 3.34, "r²SCAN+rVV10": 4.18, "optB88-vdW": 3.09, "RPBE": 6.14, "range": "3.05 eV, 73% of their mean size (1.09 eV without RPBE)", "signs": "agree"}, "in_rev-vdW-DF2": {"bonded": "Al to 3 Al; C to 1 Al (×4); I to 1 Al", "bonds_to_the_slab_Å": {"Al1–Al(s)": [2.54, 2.99, 3.06], "C9–Al(s)": [2.07], "C12–Al(s)": [2.05], "C14–Al(s)": [2.03], "C16–Al(s)": [2.04], "I18–Al(s)": [2.84]}, "own_bonds_Å": {"C2–C6": 1.53, "C6–C9": 1.54, "Al1–C10": 1.99, "C9–C10": 1.55, "C10–C12": 1.54, "C12–C14": 1.56, "C9–C16": 1.57, "C14–C16": 1.56, "Al1–I18": 2.74}, "bader_charge_e": -3.05, "bader_charges_e": {"Al1": 0.83, "C2": 0.03, "C6": 0.04, "C9": -0.55, "C10": -0.64, "C12": -0.62, "C14": -0.61, "C16": -0.62, "I18": -0.73}, "work_function_eV": {"clean": 4.22, "with_it": 4.12}, "largest_move_of_a_slab_atom_Å": 0.15, "poses_and_their_eV_above_it_on_the_structures_mesh": [["Al to 3 Al; C to 1 Al (×4); I to 1 Al", 0.0], ["Al to 2 Al; C to 1 Al (×4)", 0.17], ["Al to 3 Al; C to 1 Al (×3); I to 1 Al", 0.3], ["Al to 4 Al; C to 1 Al (×2); I to 1 Al", 0.48], ["Al to 2 Al; C to 1 Al (×2); I to 1 Al", 0.53]], "structure_Å": "Al1 0.00 0.00 2.08; C2 -3.80 -0.76 4.35; H3 -4.36 -1.60 4.79; H4 -2.85 -0.68 4.90; H5 -4.37 0.16 4.53; C6 -3.56 -1.02 2.86; H7 -2.92 -1.91 2.75; H8 -4.53 -1.29 2.40; C9 -2.97 0.15 2.06; C10 -1.71 0.81 2.68; H11 -1.83 0.93 3.77; C12 -1.64 2.17 1.97; H13 -1.01 2.91 2.50; C14 -3.12 2.65 1.85; H15 -3.38 3.31 2.70; C16 -3.98 1.35 1.89; H17 -4.68 1.38 2.74; I18 0.14 -2.66 2.74; Al(s) -1.00 2.03 0.03; Al(s) 1.53 0.40 0.10; Al(s) -0.15 -2.11 -0.03; Al(s) -2.59 -0.40 0.10; Al(s) -3.38 3.58 0.06; Al(s) -4.96 1.18 0.10"}, "notes_on_the_results": {"doubts": ["It has a ring that lies on the slab, and holds its Al by only one carbon, so it's well on the way to splitting."]}, "run_times": ["a search for a fragment's poses with the learned potential PET-MAD (102 atoms): 656 s on 16 vCPUs (AMD EPYC).", "relaxations with a learned potential, and not DFT (102 atoms): 13 s on one shared H100.", "rev-vdW-DF2 relaxation of a slab, 7 runs (84 to 102 atoms): 52 to 272 s each on 16 vCPUs (AMD EPYC, Intel Xeon).", "rev-vdW-DF2 single point on a slab, with a search for lower electronic states, 3 runs (84 to 102 atoms): 37 to 270 s each on 16 vCPUs (AMD EPYC, Intel Xeon).", "r²SCAN+rVV10 single point on a slab, with a search for lower electronic states, 2 runs (84 to 102 atoms): 130 to 300 s each on 16 vCPUs (AMD EPYC, Intel Xeon).", "optB88-vdW single point on a slab, with a search for lower electronic states, 2 runs (84 to 102 atoms): 73 to 91 s each on 16 vCPUs (Intel Xeon).", "RPBE single point on a slab, with a search for lower electronic states, 2 runs (84 to 102 atoms): 36 to 44 s each on 16 vCPUs (AMD EPYC, Intel Xeon).", "rev-vdW-DF2 force constants of an adsorbate by finite differences in the DFT code, 3 runs (102 atoms): 557 to 1,212 s each on 16 vCPUs (AMD EPYC, Intel Xeon)."]}